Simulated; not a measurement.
{"formula": "CdSc2S4", "space_group": "Fd-3m", "property": "relaxed structure and ground state", "method": {"name": "BEEF-vdW", "program": "VASP 6.6.1", "in_general": "The crystal is relaxed with density functional theory in VASP, a plane-wave PAW code, using BEEF-vdW, a nonlocal van der Waals functional that was trained on molecules, solids and surfaces, with spin. DFT starts from a learned potential's guess (PET-MAD or PET-OMat) where that lies near the starting structure, and from the starting structure too where the guess goes far. A few collinear magnetic orders are tried wherever a moment survives, and the relaxation keeps the starting symmetry unless such an order lowers it. All this is at 0 K, for perfectly ordered crystals, without zero-point energy, spin–orbit coupling or a Hubbard U. VASP gives the energies, forces and stresses, and our own optimiser moves the atoms and the cell, with the stress corrected for the finite cutoff."}, "structure": {"origin_choice": 2, "cell": {"a": 10.86}, "sites": [["Cd", "8a", 0.125, 0.125, 0.125], ["Sc", "16d", 0.5, 0.5, 0.5], ["S", "32e", 0.261, 0.261, 0.261]], "relaxed_in": "BEEF-vdW", "starting_structure": "a calculated one from the Materials Project", "before_relaxation": {"space_group": "Fd-3m", "origin_choice": 2, "cell": {"a": 10.79}, "sites": [["Cd", "8a", 0.125, 0.125, 0.125], ["Sc", "16d", 0.5, 0.5, 0.5], ["S", "32e", 0.2603, 0.2603, 0.2603]]}}, "values": {"volume_Å3_per_atom": 22.87, "density_g_per_cm3": 3.43, "formation_energy_eV_per_atom": -1.612, "band_gap_eV": 1.12, "least_direct_gap_eV": 1.12, "magnetic_order": "none"}, "notes_on_the_results": {"notes": ["Relaxed CdSc₂S₄: space group Fd-3m, 14 atoms in the primitive cell, 22.87 Å³ per atom, 3.43 g/cm³", "Neighbours: Cd has 4 S at 2.56 Å [CdS₄ tetrahedron]. Sc has 6 S at 2.60 Å [ScS₆ octahedron, angles 85 to 95°]. S has 1 Cd at 2.56 Å and 3 Sc at 2.60 Å. The shortest Sc–Sc distance is 3.84 Å.", "Formation energy: −1.612 eV per atom, from hcp Cd (space group P6_3/mmc), hcp Sc (space group P6_3/mmc, ferromagnetic in BEEF-vdW, unlike the real metal) and orthorhombic S₈ (space group Fddd).", "Magnetism: no moments survive from a start with parallel spins.", "Band gap (BEEF-vdW): 1.12 eV, direct, at Γ."]}, "run_times": {"this_calculation": ["VASP, BEEF-vdW single point, 2 runs (14 atoms): 68 s (16 k-points, spin-polarised, light settings) and 73 s (4×4×4 k-mesh) on 16 vCPUs.", "The learned potential PET-OMat, finite-difference Hessian to precondition DFT's relaxation (14 atoms): 14 s on 4 vCPUs (AMD EPYC).", "VASP, BEEF-vdW relaxation (14 atoms, 16 k-points, 3 steps): 2.1 min on 16 vCPUs (Intel Xeon).", "VASP, BEEF-vdW single point with band energies (14 atoms, 3×3×3 k-mesh, bands at 22 k-points): 1.9 min on 16 vCPUs (Intel Xeon).", "Together these used 1.7 vCPU-hours."]}}